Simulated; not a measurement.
{"property": "adsorption energy beyond DFT", "adsorbate": "N", "adsorbate_name": "nitrogen atom", "adsorbate_formula": "N", "surface": "bare Cu(100)", "series": ["Adsorption of single atoms on bare Cu(100), changing the element", "Adsorption of NHx on bare Cu(100), changing the number of H", "Adsorption of N on bare Cu, changing the face"], "definition": "The energy of the slab with one adsorbate, less those of the relaxed clean slab and the free adsorbate, so that a negative one means binding. It has no zero-point, thermal or spin–orbit term.", "slab": "The slab was cut from the bulk crystal, with 4 atomic layers. The lowest 2 are held at the bulk's places. Its cell has 64 Cu, and one adsorbate on one side, which is 0.99 per nm².", "structures": "A value beyond DFT is from single points on r²SCAN+rVV10's lattice and structures, and not at its own minimum. The structure with the adsorbate is the lowest found in which it stays whole, from poses that learned potentials proposed. It is bonded to 5 Cu of the surface.", "methods": {"RPA": "Exact exchange and the RPA's correlation on PBEsol's orbitals, with PAW, cutoffs of 570 eV for the orbitals and 200 eV for the response, and the DFT code's own corrections for that cutoff and for the mesh. It takes the whole slab, without spin, in a cell 18 Å high, with a shifted 2×2 mesh, and the free adsorbate in a box, spin-polarised, with 3 unpaired electrons. The slab has Fermi–Dirac smearing of 0.1 eV.", "the functionals": "Plane-wave PAW DFT, with a dipole correction and Gaussian smearing of 0.2 eV, extrapolated to none. r²SCAN+rVV10 relaxed the slabs at a cutoff of 570 eV with a shifted 2×2 mesh, and their energies are single points with a shifted 4×4 mesh. rev-vdW-DF2, vdW-DF2 and RPBE each relaxed the lowest structure and its references again, with no search of its own (so a looser form may be lower in it) and with the slab scaled to its own lattice, at 510 eV (570 for vdW-DF2). The free adsorbate is in a box, at Γ with 0.01 eV of smearing. The DFT code's cutoffs are the middle of a smooth edge, and its single points have its search for lower electronic states. The slab's runs have no spin, and that with the adsorbate was tested for a magnetic state."}, "known_errors": {"beyond DFT": "Against 14 measured energies of H, O, I, CH₃, CO and NO on late transition metals, RPA erred by 0.12 eV (6%) on average, which met our marks; r²SCAN+rVV10 erred by 0.54 eV (27%) in the same cases. In tests of convergence alone, a finer mesh or a higher response cutoff moved the RPA by 0.01 eV (1%) on average.", "the functionals": "Against 21 measured energies of atoms, CH₃, CO and NO on late transition metals, most at a higher coverage than ours, r²SCAN+rVV10 failed our check. It missed them by 0.55 eV on average (23% of their mean), always binding too strongly, and changes between like cases by 0.14 eV (38%). The other methods' errors in the energies were 20% in rev-vdW-DF2, 8% in vdW-DF2 and 8% in RPBE. For CO and NO alone r²SCAN+rVV10's error was 51%, and it put CO on another site on 4 of 5 metals where it is measured on top. Against the RPA on its own structures, on Cu, Ru, Mo and TiN, r²SCAN+rVV10 bound molecules more strongly by 0.42 eV on average (44%, in 38 cases), and atoms and radicals by 0.45 eV (12%, in 17). rev-vdW-DF2 did so by 21% and 13%. In 70 random cases, two searches that were at least as thorough as this one differed by over 0.05 eV in five (by up to 1.2 eV, or about 50%), and in a sixth only one of them found a minimum with the molecule whole. So a lower structure is missed in a few per cent or more. In 25 cases, 1.3 to 2 times the area moved the energy by 0.02 eV on average (1%), and 0.19 at most. On ten metallic faces two more held layers moved CO's and O's energies by 0.06 eV on average (2%), and by 0.13 at most."}, "adsorption_energy_eV": {"RPA": -4.22, "r²SCAN+rVV10": -4.63, "rev-vdW-DF2": -4.71, "vdW-DF2": -4.08, "RPBE": -4.2}, "agreement": "All the methods agree on the sign.", "structure": {"about": "In Å, from the slab's nearest atom, with z along the outward normal.", "cell_ang": [[10.07, 0.0, 0.0], [0.0, 10.07, 0.0], [0.0, 0.0, 22.0]], "adsorbate": ["N -1.31 -1.31 0.37"], "nearest_atoms_of_the_slab": ["Cu 0.00 0.00 0.00", "Cu -2.62 0.00 0.00", "Cu 0.00 -2.62 0.00", "Cu -2.62 -2.62 0.00", "Cu -1.31 -1.31 -1.82", "Cu 1.21 -1.31 -1.81", "Cu -1.31 1.21 -1.81", "Cu -3.83 -1.31 -1.81", "Cu -1.31 -3.83 -1.81", "Cu -2.58 2.48 -0.09"]}, "run_times": ["the RPA on PBEsol's orbitals, in the DFT code, 2 runs (64 to 65 atoms): 101 to 104 s each on one H100.", "the RPA on PBEsol's orbitals, for the free adsorbate, in the DFT code (1 atoms): 12 s on one H200."]}